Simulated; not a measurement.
{"step": "Al(C2H5)2(hfac)* → Al(C2H5)(hfac)* + C2H5*", "abbreviations": {"hfac": "hexafluoroacetylacetonate, C5HO2F6"}, "face": "η₂-CuAl(001)", "about": "Part of a network of reactions for the thermal atomic layer deposition of CuAl on itself. The slab was cut from the crystal at rev-vdW-DF2's lattice (a = 12.064, b = 4.085, c = 6.914 Å), and is 11.3 Å thick, with its lowest 70% of atoms held and Al and Cu outermost. That cell is monoclinic, with β = 124.9°. In rev-vdW-DF2 it had the lowest surface energy of 43 endings of 6 low-index faces that aren't polar, each in its smallest cell, at chemical potentials midway between those of the film's equilibria with its two neighbouring solids. In rev-vdW-DF2's tests of this slab with Cl, CO and an adatom, a finer k-mesh than the energies' moved an energy of adsorption by up to 0.02 eV (1.6%), a wider cell (where the site was the same) by 0.01 eV (1.1%), and more held layers by 0.05 eV (3.6%), where the percentages are of those energies' mean size. The film is taken to be this form of the crystal, though it may grow in another, or be amorphous.", "method": "Plane-wave PAW DFT in our DFT code. rev-vdW-DF2 made the structures and vibrations, from starts that learned potentials proposed, and r²SCAN+rVV10, optB88-vdW and RPBE are single points on those structures. optB88-vdW is close kin to rev-vdW-DF2, so their agreement shows little, and RPBE has no dispersion, so it binds large fragments too weakly. A star marks what is adsorbed. Each fragment is alone in its cell on a clean face, where a film that grows is crowded and rough. Energies are electronic, with no zero-point energy unless they say so. The slab is Al72Cu66, with its lowest 96 atoms held, in a cell of 1.48 nm² by 30 Å, with a dipole correction. Its k-mesh is 2×2 shifted for structures and 3×3 shifted for energies, which are extrapolated from a Gaussian smearing of 0.2 eV. Each energy had a search for lower electronic states. rev-vdW-DF2's also tested for a magnet, and the other methods have spin only where it found one. Wavenumbers are with the slab held still, so by the reduced mass the stretch of a bond to one of its atoms is too low, by up to about half where that atom is much the lighter. Reactants and products are each at their lowest found, and apart, from runs that aren't among those timed here. Free molecules and solids were relaxed in rev-vdW-DF2 too, in cells and meshes of their own, and each method has one cutoff for them and the slab. Atoms count as bonded within 1.22 times the sum of their covalent radii plus 0.1 Å, and hollows of different stacking aren't told apart.", "search": "The learned potential PET-MAD began 18 scans and 40 guesses with the bonds half made, and refined the lowest, which it also tried at 24 other places. Another learned potential climbed from 32 copies of the lowest tops. DFT tried 3 of the lowest paths, and a lower one may exist. Moves between sites and conformers are taken to be faster than the step. One calculator jumped between all these structures, which is the likely cause of any warning on its trajectory's energy.", "known_errors": ["Against 15 barriers of small molecules on Ru, Rh, Ir and NiAl, derived from measurements (three are those of functionals that match molecular beams, one of them RPBE), the mean absolute error was 0.41 eV (46% of the mean size) in rev-vdW-DF2, 0.50 (55%) in r²SCAN+rVV10, 0.35 (39%) in optB88-vdW and 0.16 (18%) in RPBE. On average rev-vdW-DF2 put the 7 from the gas 0.56 eV (77%) too low, the 5 splittings on the surface 0.29 eV (31%) too low and the 3 recombinations 0.28 eV (22%) too high. In rev-vdW-DF2, 29 differences between them of over 0.2 eV (0.87 on average) were 58% off, and 86% had the right sign. So rev-vdW-DF2 missed our pass mark (0.2 eV and 25%, with differences under 50% off and 85% right in sign). RPBE met it. Trends between faces are barely tested. No measured case had a halogen, a precursor or a large ligand, or was on Mo or a silicide.", "In all 26 whole reactions that were checked against tabulated enthalpies (of metal halides, carbonyls and RuO₄), all four methods put the way from the gaseous precursor to the film too far uphill, by a mean 1.6 to 1.9 eV a molecule (47% to 57% of the mean size). Their spread doesn't show this error, and how it's shared among the steps is unknown.", "A random 162 steps were searched again on PET-MAD alone, about three times as hard and from another seed. In rev-vdW-DF2 its top was over 0.1 eV lower (about 14% of a typical barrier) in 24, and that much higher in 11. Only 10 of the lower ones were converged saddles that lead to the products, and those were at most 0.5 eV lower.", "As a test of the program alone, VASP made r²SCAN+rVV10 single points on the same structures for 1099 steps of smaller fragments without spin. Its barriers differed from our DFT code's by a mean 0.004 eV (0.6% of their mean size), and by at most 0.03."], "outcome": "The top is a saddle that was converged on DFT's forces, with a negative curvature along its mode. DFT relaxations from its two sides gave the structures before and after it. Those could stop at 0.05 eV/Å, so either may be a shelf and no true minimum.", "top_above_the_reactants_eV": {"rev-vdW-DF2": 0.53, "r²SCAN+rVV10": 0.44, "optB88-vdW": 0.6, "RPBE": 0.73, "range": "0.29 eV, 50% of their mean size (0.16 eV without RPBE)"}, "top_above_the_free_molecule_eV": {"rev-vdW-DF2": -2.34, "r²SCAN+rVV10": -2.68, "optB88-vdW": -2.56, "RPBE": 0.05, "range": "2.73 eV, 143% of their mean size (0.34 eV without RPBE)", "signs": "differ, but only by RPBE's"}, "reaction_energy_eV": {"rev-vdW-DF2": -0.71, "r²SCAN+rVV10": -0.69, "optB88-vdW": -0.7, "RPBE": -0.82, "range": "0.13 eV, 18% of their mean size (0.02 eV without RPBE)", "signs": "agree"}, "rates": {"about": "By transition-state theory, at kT/h over the highest in free energy of the top and the two sides, with no tunnelling, diffusion or count of equivalent paths. Where two fragments meet, a constant is per site, and is to be multiplied by both coverages. The adsorbate's atoms vibrate harmonically on a rigid slab, with imaginary modes and those under 50 cm⁻¹ raised to that, which understates the entropy of what is loosely bound.", "°C": [200, 300, 400], "forward": {"rev-vdW-DF2_zero_point_change_to_the_top_eV": -0.01, "rev-vdW-DF2_prefactor_over_the_top_at_300_°C_per_s": "2.2e+12", "log10_rate_constant_per_s": {"rev-vdW-DF2": [6.8, 7.7, 8.4], "r²SCAN+rVV10": [7.7, 8.5, 9.1], "optB88-vdW": [6.0, 7.1, 7.9], "RPBE": [4.6, 6.0, 6.9], "range": [3.1, 2.5, 2.2], "range_without_RPBE": [1.7, 1.4, 1.2]}}, "backward": {"rev-vdW-DF2_zero_point_change_to_the_top_eV": 0.02, "rev-vdW-DF2_prefactor_over_the_top_at_300_°C_per_s": "4.5e+11", "log10_rate_constant_per_s": {"rev-vdW-DF2": [-1.7, 0.6, 2.2], "r²SCAN+rVV10": [-0.5, 1.6, 3.1], "optB88-vdW": [-2.4, 0.0, 1.7], "RPBE": [-5.0, -2.1, -0.1], "range": [4.5, 3.7, 3.2], "range_without_RPBE": [1.9, 1.6, 1.4]}}, "from_the_gas": {"about": "Of an ideal gas that is trapped at every collision, and then either leaves or takes this step, on 15 sites a nm².", "collisions_per_site_and_s_at_10_Pa": [4700.0, 4300.0, 4000.0], "log10_chance_per_collision": {"rev-vdW-DF2": [0.0, 0.0, 0.0], "r²SCAN+rVV10": [0.0, 0.0, 0.0], "optB88-vdW": [0.0, 0.0, 0.0], "RPBE": [-8.6, -8.5, -8.3], "range": [8.6, 8.5, 8.3], "range_without_RPBE": [0.0, 0.0, 0.0]}}}, "in_rev-vdW-DF2": {"apart": {"Al(C2H5)2(hfac)*": "O to 1 Al (×2); C to 1 Al", "Al(C2H5)(hfac)*": "Al to 2 Al and 1 Cu; O to 1 Al (×2); C to 1 Al", "C2H5*": "C to 1 Al"}, "along_the_path": {"before": {"eV_against_the_top_on_the_structures_mesh": -0.44, "parting_Al1–C9_Å": 1.99, "bonded": "O to 1 Al (×2); C to 1 Al"}, "top": {"eV_against_the_top_on_the_structures_mesh": 0.0, "parting_Al1–C9_Å": 2.15, "bonded": "Al to 1 Al; C to 1 Al; H to 1 Al; O to 1 Al (×2); C to 1 Al and 1 Cu"}, "after": {"eV_against_the_top_on_the_structures_mesh": -0.67, "parting_Al1–C9_Å": 3.39, "bonded": "Al to 2 Al and 1 Cu; C to 1 Al (×2); O to 1 Al (×2)"}}, "at_the_top": {"bonds_to_the_slab_Å": {"Al1–Al(s)": [3.02], "C9–Al(s)": [2.26], "H10–Al(s)": [2.0], "O16–Al(s)": [1.86], "C20–Cu(s)": [2.2], "C20–Al(s)": [2.55], "O21–Al(s)": [1.86]}, "own_bonds_Å": {"Al1–C2": 1.98, "C2–C5": 1.53, "Al1–C9": 2.15, "C9–C12": 1.54, "Al1–O16": 1.97, "O16–C17": 1.38, "C17–C18": 1.36, "C18–C20": 1.46, "Al1–O21": 1.88, "C20–O21": 1.47, "C20–C22": 1.52, "C22–F23": 1.36, "C22–F24": 1.36, "C22–F25": 1.37, "C17–C26": 1.51, "C26–F27": 1.35, "C26–F28": 1.36, "C26–F29": 1.38}, "bader_charge_e": -1.73, "bader_charges_e": {"Al1": 2.29, "C2": -0.64, "C5": 0.04, "C9": -0.85, "C12": 0.02, "O16": -1.44, "C17": 0.47, "C18": -0.04, "C20": 0.26, "O21": -1.4, "C22": 1.69, "F23": -0.66, "F24": -0.64, "F25": -0.62, "C26": 1.71, "F27": -0.64, "F28": -0.62, "F29": -0.65}, "work_function_eV": {"clean": 4.1, "with_it": 4.31}, "d_band_centre_of_the_bonded_atoms_when_clean_eV": -3.42, "largest_move_of_a_slab_atom_Å": 0.45, "wavenumbers_cm-1": "18i 30 33 47 52 61 64 76 81 90 100 114 139 143 158 180 201 208 234 247 262 272 288 315 330 338 353 360 391 428 450 453 487 506 529 534 552 569 586 600 610 620 672 723 757 828 850 890 917 923 952 954 969 985 1011 1025 1029 1074 1102 1140 1174 1180 1190 1231 1237 1247 1305 1361 1364 1378 1396 1429 1439 1451 1463 1582 2760 2896 2920 2932 2944 2947 2977 2981 2996 3002 3082", "structure_Å": "Al1 0.00 0.00 2.33; C2 -0.49 -0.59 4.15; H3 -1.36 -1.26 3.98; H4 0.31 -1.27 4.47; C5 -0.82 0.37 5.30; H6 -1.14 -0.19 6.20; H7 -1.63 1.06 5.06; H8 0.05 0.97 5.59; C9 -0.82 1.99 2.36; H10 -1.35 2.80 1.82; H11 -1.60 1.67 3.06; C12 0.33 2.71 3.10; H13 0.88 2.05 3.79; H14 -0.07 3.55 3.71; H15 1.06 3.12 2.39; O16 0.37 -1.85 1.76; C17 1.47 -2.43 2.36; C18 2.65 -1.77 2.52; H19 3.43 -2.27 3.09; C20 2.95 -0.42 2.07; O21 1.76 0.40 1.81; C22 3.79 0.32 3.09; F23 4.17 1.56 2.68; F24 4.92 -0.37 3.39; F25 3.12 0.51 4.27; C26 1.23 -3.76 3.05; F27 -0.07 -4.10 3.02; F28 1.64 -3.73 4.34; F29 1.94 -4.79 2.47; Al(s) -1.36 1.65 0.19; Al(s) -0.18 -2.20 0.01; Cu(s) 4.05 -0.69 0.17; Al(s) 2.06 0.81 0.02"}}, "notes": ["Whatever has over nine atoms other than H is in a wider cell than the rest. Each energy is taken against its own cell's clean slab.", "No barrier was sought between the gas and its adsorbed state."], "run_times": ["a search for a fragment's poses with the learned potential PET-MAD (167 atoms): 3,337 s on 16 vCPUs (Intel Xeon).", "a search for a step's saddles with the learned potential PET-MAD (167 atoms): 3,030 s on 16 vCPUs (AMD EPYC).", "rev-vdW-DF2 search for a saddle and its ends in our DFT code, with the learned potential PET-MAD choosing the steps, 2 runs (167 atoms): 467 to 2,710 s each on 16 vCPUs (AMD EPYC, Intel Xeon).", "rev-vdW-DF2 relaxation of a slab in our DFT code (138 atoms): 83 s on 16 vCPUs (AMD EPYC).", "rev-vdW-DF2 single point on a slab in our DFT code, with a search for lower electronic states, 2 runs (138 atoms): 58 to 892 s each on 16 vCPUs (AMD EPYC, Intel Xeon).", "r²SCAN+rVV10 single point on a slab in our DFT code, with a search for lower electronic states, 2 runs (138 to 167 atoms): 311 to 1,023 s each on 16 vCPUs (AMD EPYC, Intel Xeon).", "optB88-vdW single point on a slab in our DFT code, with a search for lower electronic states, 2 runs (138 to 167 atoms): 179 to 238 s each on 16 vCPUs (AMD EPYC, Intel Xeon).", "RPBE single point on a slab in our DFT code, with a search for lower electronic states, 2 runs (138 to 167 atoms): 99 to 166 s each on 16 vCPUs (AMD EPYC, Intel Xeon).", "searches for saddles and their ends with a learned potential, and not DFT (167 atoms): 43 s on one shared H100.", "a run of our DFT code that needed more memory (167 atoms): 1,102 s on 16 vCPUs (Intel Xeon).", "rev-vdW-DF2 single point on a slab in our DFT code, with a search for lower electronic states (167 atoms): 320 s on 32 vCPUs (AMD EPYC).", "rev-vdW-DF2 force constants of an adsorbate by finite differences in our DFT code, 5 runs (167 atoms): 1,093 to 2,078 s each on 16 vCPUs (AMD EPYC, Intel Xeon)."]}